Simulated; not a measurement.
{"property": "capture of carriers at a defect's level", "host": "4H-SiC", "formula": "SiC", "space_group": "P6_3mc", "defect": "Ti on a site of Si next to an interstitial C", "symbol": "Ti_Si–C_i", "level": "(+2/+1)", "lies_on": "the quasi-cubic site of Si", "series": ["Capture at the levels of Ti_Si–C_i in 4H-SiC", "Capture at the (+2/+1) level of Ti_Si in 4H-SiC, alone and with a neighbouring defect", "Capture at the (+2/+1) level of C_i in 4H-SiC, alone and with a neighbouring defect"], "method": "Every value is calculated by DFT, and not measured, in our plane-wave PAW DFT code. Each is under its method's name: the screened hybrid HSE06; DD-r²SCAN, which is r²SCAN with a share of 1/ε∞ = 0.151 of unscreened exact exchange; the middle-range hybrid HISS; or plain r²SCAN, whose gap is too narrow. The cell has 160 sites, on r²SCAN's lattice, with a shifted 2×2×2 k-mesh and smooth cutoffs centred on 390 eV (HSE06, DD-r²SCAN, HISS and r²SCAN). Each charge's start came from a search of many sites, shapes and spins in r²SCAN and HSE06, on an earlier build. HSE06 relaxed those starts. To find two states that a downhill path joins, one charge's structure is then given the other charge and relaxed. Each method relaxed both states at those spins, and followed each along the line through the minima, with closed shells kept unpolarised. Lower electronic states were searched for at both minima's structures, and not at the other points. The points take a looser SCF tolerance than the default, which moved a test's energy by under 0.2 meV. Where the carrier leaves its orbital on the defect, the difference of the two curves is extended as a straight line. Levels have Kumagai and Oba's correction (Phys. Rev. B 89, 195205), and count from that method's own band edges. The ions beyond the cell are added, as a second vibration that a point charge displaces, to the relaxation energies, Huang–Rhys factors, light, barriers and cross-sections. Cross-sections follow Alkauskas, Yan and Van de Walle (Phys. Rev. B 90, 075202), on each method's anharmonic curves. All take HSE06's electron–phonon coupling with the bands within 26 meV of the edge, uncorrected for the cell's charge, and a point charge's Sommerfeld factor at HSE06's harmonic mean mass. That analysis is by our own code. There is no spin–orbit coupling, dispersion term, vibrational entropy or narrowing of the gap by vibrations.", "lab_check": {"result": "This kind missed most of the marks that were set before it was compared with measurements. Only its levels passed. The figures are HSE06's, mostly for Si, Ge and GaN, and no gate oxide or silicon nitride was checked.", "levels": "Passed in HSE06 and DD-r²SCAN, and missed in the other two. 55 of 57 were found, and missed by 0.13 eV on average (10% of the gap), and by up to 0.67. DD-r²SCAN's missed by 0.13, HISS's by 0.18 and r²SCAN's by 0.28. Differences within a host missed by 0.14 eV, which is 90% of their mean size, though those over 0.2 eV had the right sign in 93% of pairs. The only three in oxides (Ga₂O₃ and ZnO) were all about 0.4 eV too shallow (34 to 71% of their depth). HSE06's gaps of GaN and AlN are 8% too narrow, and the other hybrids' 5 to 16% too wide. Oxides' gaps may be further off.", "relaxation_energies": "Missed. 20 were too large by 0.17 eV on average (53% of the measured mean), as an offset and not a factor, and the other hybrids' were larger still. In GaN about 0.07 eV of that comes from how the measured ones are defined. Changes within a host were good to 28%, and those over 0.1 eV had the right sign in 96% of pairs. Ten phonon energies were 37% too low, largely as they leave out the ions beyond the cell.", "light": "Missed. All 16 energies were too low, by 0.45 eV on average (17%; DD-r²SCAN's missed by 12% and HISS's by 11%) and by up to 1.3 in ZnO, though changes over 0.2 eV within a host all had the right sign. Ten widths in GaN were within 11% on average, but their order was unreliable.", "cross_sections": "Missed badly. 30 of 44 got a value. The 16 that release under three times their relaxation energy were off by a median factor of 10, and by up to 10⁵. The other 14 were off by a median factor of about 6,000, and by up to 10¹⁰ or more, nearly all too low, as were all 7 at attractive centres.", "barriers": "Missed. The cross-sections' own had a value for only 11, which missed by 0.02 eV on average, or as much as their size. Of the 16 classical barriers on the curves, 8 were under 0.1 eV, and the rest were 0.12 to 2.3 eV. So a high barrier or a small cross-section here doesn't show that the real capture is slow."}, "known_error": "A random sample, of 69 levels of 25 defects, was repeated in HSE06 in a cell about twice as large, at one k-point. In gaps over 2 eV the levels moved by 0.3% of the gap on average, the relaxation energies by 1.5% of their mean and the barriers by 5% of theirs. In narrower gaps those were 1.3%, 7% and 27%, the last mostly in a few cases. Cross-sections typically moved under twofold, but at worst by over 10⁵ (in Ge). By the later, fuller set of those repeats, about one in nine distances between the minima, and one in seven Huang–Rhys factors, moved by 10% or more. Searching 26 crossings in all coordinates changed their barriers by about 20% of their mean, and lowered 5 by over 0.1 eV. In a small cell, VASP's HSE06 repeated 172 sums of the two relaxation energies to 0.3% of their mean in the wider gaps, and to 0.5% in the narrower. In one more it ended in another electronic state, and was 55% higher. A barrier that rests on an extended curve is rough. Searching 61 defects again, with three times the random moves, found a lower state at 7 of their 183 stable charges (4%).", "definitions": "Q is the mass-weighted distance along the straight line from the higher charge's minimum (x = 0) to the lower's (x = 1). A charge's relaxation energy is its energy at the other's structure above its own minimum. Its phonon energy is from the cell's curvature along Q about that minimum, and its Huang–Rhys factor counts the phonons in its relaxation. A barrier on the curves is the least classical energy at which the two states meet, with the carrier at its band's edge. Tunnelling or a crossing off the line can make a real activation energy far lower, and a repulsive centre's field adds to it. Marcus's is (released − λ)²/4λ, for the mean relaxation energy λ, where the two are within twofold. A capture is inverted if it releases more than the final charge's relaxation energy. Light's energies are vertical ones, between the level and that band's edge. They're given where they lie in the gap and both charges keep the carrier on the defect, and don't show that it glows. A width is at half height, for a Gaussian. It takes one vibration along the line for all those in the cell, and so is narrower than they would give wherever soft and stiff ones both take part. A cross-section is for direct capture by many phonons alone, into one final structure, and is the coefficient over √(3kT/m), with the density-of-states mass. It leaves out capture through excited or hydrogen-like states, other vibrations, Auger capture and light, so a real one can be far larger. The carrier is taken to be in its band, though many oxides trap holes by themselves. A host's atom between the sites, with an empty site beside it, has sometimes just swung aside by about 1 Å, with its bonds whole. A small v is a vacancy.", "notes_with_values_in_HSE06_unless_they_name_another_method": ["Some of these results are doubtful; see the notes after them."], "band_gap_eV": {"HSE06": 3.14, "DD-r²SCAN": 3.5, "HISS": 3.68, "r²SCAN": 2.61}, "level_above_valence_band_eV": {"HSE06": 1.02, "DD-r²SCAN": 1.1, "HISS": 1.23, "r²SCAN": 0.65}, "distance_between_the_minima_u½Å": {"HSE06": 2.66, "DD-r²SCAN": 2.6, "HISS": 2.88, "r²SCAN": 2.39}, "longest_move_of_an_atom_Å": {"HSE06": 0.3, "DD-r²SCAN": 0.3, "HISS": 0.34, "r²SCAN": 0.28}, "part_of_each_relaxation_energy_from_ions_beyond_the_cell_eV": 0.09, "states": [{"charge": 2, "net_spin_μB": 0, "structure_in_HSE06": "One Ti lies 0.75 Å from a 4-fold site of Si, with 6 C at 1.97 to 2.81 Å and 3 Si at 2.62 to 2.63 Å. One C lies 0.85 Å from a 4-fold site of C, with 1 C at 1.26 Å, 1 Si at 1.91 Å and 1 Ti at 2.13 Å. Those two atoms are 2.13 Å apart. Of the host's other atoms, these have drawn apart: Si–C from 1.89 to 2.55 Å.", "relaxation_energy_eV": {"HSE06": 0.95, "DD-r²SCAN": 0.94, "HISS": 1.1, "r²SCAN": 0.8}, "phonon_energy_meV": {"HSE06": 35, "DD-r²SCAN": 35, "HISS": 36, "r²SCAN": 34}, "Huang_Rhys_factor": {"HSE06": 25.0, "DD-r²SCAN": 25.0, "HISS": 29.0, "r²SCAN": 21.0}}, {"charge": 1, "net_spin_μB": 1, "structure_in_HSE06": "One Ti lies 0.44 Å from a 4-fold site of Si, with 6 C at 1.98 to 2.59 Å. One C lies 0.83 Å from a 4-fold site of C, with 1 C at 1.29 Å, 1 Si at 1.78 Å and 1 Ti at 2.07 Å. Those two atoms are 2.07 Å apart. Of the host's other atoms, these have drawn apart: Si–C from 1.89 to 2.79 Å.", "relaxation_energy_eV": {"HSE06": 0.82, "DD-r²SCAN": 0.81, "HISS": 0.91, "r²SCAN": 0.71}, "phonon_energy_meV": {"HSE06": 42, "DD-r²SCAN": 41, "HISS": 42, "r²SCAN": 40}, "Huang_Rhys_factor": {"HSE06": 18.0, "DD-r²SCAN": 18.0, "HISS": 20.0, "r²SCAN": 16.0}}], "electron_capture": {"reaction": "Ti_Si–C_i(+2) + e⁻ → Ti_Si–C_i(+1)", "centre": "attractive", "energy_released_eV": {"HSE06": 2.12, "DD-r²SCAN": 2.4, "HISS": 2.45, "r²SCAN": 1.96}, "barrier_on_the_curves_eV": {"HSE06": "not found, as the level stops moving", "DD-r²SCAN": "not found, as the level stops moving", "HISS": "not found, as the level stops moving", "r²SCAN": "not found, as the level stops moving"}, "Marcus's_barrier_eV": {"HSE06": 0.43, "DD-r²SCAN": 0.66, "HISS": 0.52, "r²SCAN": 0.48}, "emitted_light_eV": {"HSE06": 1.3, "DD-r²SCAN": 1.59, "HISS": 1.54, "r²SCAN": 1.25}, "its_width_at_0_K_eV": {"HSE06": 0.32, "DD-r²SCAN": 0.33, "HISS": 0.31, "r²SCAN": 0.33}, "absorbed_light_that_frees_the_carrier_eV": {"HSE06": 3.07, "DD-r²SCAN": 3.34, "HISS": 3.55}, "no_cross_section": "The curves give none."}, "hole_capture": {"reaction": "Ti_Si–C_i(+1) + h⁺ → Ti_Si–C_i(+2)", "centre": "repulsive", "energy_released_eV": {"HSE06": 1.02, "DD-r²SCAN": 1.1, "HISS": 1.23, "r²SCAN": 0.65}, "barrier_on_the_curves_eV": {"HSE06": 0.0, "DD-r²SCAN": 0.01, "HISS": 0.01, "r²SCAN": 0.01}, "Marcus's_barrier_eV": {"HSE06": 0.01, "DD-r²SCAN": 0.01, "HISS": 0.01, "r²SCAN": 0.0}, "emitted_light_eV": {"HSE06": 0.07, "DD-r²SCAN": 0.16, "HISS": 0.13}, "absorbed_light_that_frees_the_carrier_eV": {"HSE06": 1.84, "DD-r²SCAN": 1.91, "HISS": 2.14, "r²SCAN": 1.36}, "direct_multiphonon_cross_section_at_300_K_cm²": {"HSE06": 2e-17, "DD-r²SCAN": 1.6e-17, "HISS": 2e-17, "r²SCAN": 1.2e-17}, "its_range_among_the_hybrids_in_decades": 0.1, "in_HSE06": {"coupling_eV_per_u½Å": 0.018, "coupling_taken_at": "Ti_Si–C_i(+2)", "Sommerfeld_factor_at_300_K": 0.0028, "coefficient_at_300_K_cm³_per_s": 1.8e-10, "cross_section_cm²": {"150 K": 3.7e-18, "450 K": 3.9e-17}, "its_activation_energy_near_300_K_eV": 0.05}}, "agreement_between_methods": {"the_level_lies": {"in the gap's lower half": "HSE06, DD-r²SCAN, HISS and r²SCAN"}, "the_electron's_capture_is": {"inverted": "HSE06, DD-r²SCAN, HISS and r²SCAN"}, "the_hole's_capture_is": {"inverted": "HSE06, DD-r²SCAN and HISS", "not inverted": "r²SCAN"}, "range_of_λ_among_the_hybrids_as_percent_of_its_mean": 14}, "atoms_in_HSE06": {"orbital_that_takes_the_carrier": "By Löwdin's projections at x = 0.5 and one k-point, which can make like atoms differ, it has 29% on C2 (mostly p), 28% on Ti1 (mostly d) and 9% on C1 (mostly p), and 3% on the half of the atoms that is furthest from the defect.", "bonds_and_near_distances_that_change_most_Å_from_+2_to_+1": ["Ti1–C2 2.813 → 2.305", "C6–Ti1 2.253 → 2.588", "Si2–Ti1 2.619 → 2.794", "Si3–Ti1 2.619 → 2.794", "Si4–Ti1 2.635 → 2.808", "Si1–C1 1.906 → 1.784"], "columns": "atom | place at x = 0, in Å from the defect's middle | move to x = 1, in Å | moments at x = 0 and 1, in μB | Bader charges likewise", "nearest_atoms": ["C1 | 0.25 0.14 1.03 | 0.10 0.06 0.19 | 0.00 0.13 | -0.71 -0.91", "Ti1 | -0.25 -0.14 -1.03 | -0.03 -0.01 0.30 | 0.00 0.29 | 1.83 1.83", "C2 | -0.65 -0.37 1.75 | -0.08 -0.05 -0.23 | 0.00 0.23 | -1.10 -1.28", "Si1 | 1.52 0.88 2.25 | 0.07 0.04 0.04 | 0.00 0.05 | 2.86 2.88", "C3 | 1.44 -1.16 -0.95 | -0.01 0.01 0.01 | 0.00 0.01 | -2.54 -2.61", "C4 | -0.28 1.82 -0.95 | 0.00 -0.01 0.01 | 0.00 0.01 | -2.54 -2.61", "C5 | -1.96 -1.13 -0.92 | -0.05 -0.03 -0.04 | 0.00 0.05 | -2.57 -2.65", "C6 | -0.28 -0.16 -3.28 | -0.01 -0.01 -0.03 | 0.00 0.00 | -2.73 -2.81", "Si2 | -0.29 1.75 -2.84 | 0.00 -0.05 0.02 | 0.00 0.01 | 2.83 2.85", "Si3 | 1.37 -1.12 -2.84 | -0.05 0.03 0.02 | 0.00 0.01 | 2.83 2.85", "Si4 | -1.93 -1.11 -2.82 | 0.02 0.01 0.01 | 0.00 0.02 | 2.83 2.85"]}, "curves_in_HSE06": {"columns": "x | Q in u½Å | the cell's energy in eV above its own minimum, of Ti_Si–C_i(+2) | of Ti_Si–C_i(+1). Brackets mark a point that the curve leaves out, as one charge's electrons are changing their state there or before it, and a dash one that wasn't obtained.", "points": ["-1.23 | -3.26 | 2.622 | –", "-0.95 | -2.52 | 1.430 | –", "-0.67 | -1.79 | 0.642 | (1.522)", "-0.40 | -1.06 | 0.199 | 1.120", "0.00 | 0.00 | 0.000 | 0.733", "0.25 | 0.66 | 0.057 | 0.494", "0.50 | 1.33 | 0.214 | 0.264", "0.75 | 1.99 | 0.471 | 0.079", "1.00 | 2.66 | 0.860 | 0.000", "1.35 | 3.58 | 1.681 | 0.213", "1.57 | 4.17 | (2.341) | 0.618", "1.84 | 4.89 | (3.113) | 1.376", "2.15 | 5.72 | – | 2.740"]}, "host_crystal": {"primitive_cell_Å": ["3.0779 0.0000 0.0000", "-1.5390 2.6655 0.0000", "0.0000 0.0000 10.0772"], "supercell_matrix": [[0, 4, 0], [2, -1, -1], [-5, -2, 0]], "nearest_image_Å": 12.3, "means_over_directions_in_r²SCAN": {"optical_permittivity": 6.64, "static_permittivity": 10.0, "mean_longitudinal_optical_phonon_meV": 121}, "masses_of_one_band_and_valley_in_HSE06": {"electron": {"density_of_states": 0.35, "harmonic_mean": 0.34}, "hole": {"density_of_states": 1.6, "harmonic_mean": 0.68}}}, "notes_on_the_results": {"notes_with_values_in_HSE06_unless_they_name_another_method": ["Ti_Si–C_i(+1) is never the lowest charge (a negative U), by at least 0.01 eV: +2 and 0 are equal at 1.01 eV from the valence band's edge.", "When the lowest Ti_Si–C_i(+2) was given an electron, it relaxed to a state 0.28 eV above the lowest Ti_Si–C_i(+1).", "In HSE06, DD-r²SCAN, HISS and r²SCAN the level stops moving along the line before it reaches the conduction band. An excited state, which an extended curve may follow, or other motions could still take it there, so this doesn't show that electrons are captured slowly."]}, "run_times": ["HSE06 relaxation and search for lower electronic states in our DFT code, 4 runs (161 atoms): 26 to 44 s each on one H100.", "HSE06 in our DFT code: both charges' relaxations, the points of both curves, and the searches for lower electronic states (161 atoms): 186 s on one H100.", "HSE06 relaxation of the perfect supercell, and band edges in the primitive cell, in our DFT code (160 atoms): 12 s on one H200.", "HSE06 electron–phonon couplings with the band edges in our DFT code (161 atoms): 90 s on one H100.", "DD-r²SCAN in our DFT code: both charges' relaxations, the points of both curves, and the searches for lower electronic states (161 atoms): 200 s on one H100.", "DD-r²SCAN relaxation of the perfect supercell, and band edges in the primitive cell, in our DFT code (160 atoms): 15 s on one H100.", "HISS in our DFT code: both charges' relaxations, the points of both curves, and the searches for lower electronic states (161 atoms): 350 s on one H100.", "HISS relaxation of the perfect supercell, and band edges in the primitive cell, in our DFT code (160 atoms): 33 s on one H200.", "r²SCAN in our DFT code: both charges' relaxations, the points of both curves, and the searches for lower electronic states (161 atoms): 749 s on 32 vCPUs (Intel Xeon 6975P-C).", "r²SCAN relaxation of the perfect supercell, and band edges in the primitive cell, in our DFT code (160 atoms): 17 s on 32 vCPUs (AMD EPYC)."]}